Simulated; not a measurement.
{"formula": "MgZn2Ti3O8", "space_group": "C2/m", "property": "electric field gradients and quadrupole couplings", "method": {"name": "r²SCAN+U (U = 1.4 eV on Ti)", "program": "dft", "known_error": "In our tests on 74 crystals, none a known magnet or with a U, 83 quadrupole couplings lay typically 10% from the measured ones, but small ones can be far off, and in four salts with nearly degenerate d orbitals Fe's Mössbauer splittings were mostly 1.6 to 3 times too large."}, "notes": ["The gradients are for atoms at rest. Vzz is the tensor's principal value of largest size. A coupling is the size of eQVzz/h, for the isotope's tabulated quadrupole moment Q (Stone, IAEA, INDC(NDS)-0833, 2021). A site's number counts its element's sites in the structure's order.", "The gradients are those of the magnetic state, whose order, uneven filling of the orbitals or slight distortion can give a site a gradient or an asymmetry that the structure's symmetry forbids. Where it makes a site's atoms differ, the largest is given. An NQR line leaves out the hyperfine field of that order, which would split it.", "The remaining notes are on the crystal's structure and ground state.", "r²SCAN+U can choose the wrong magnetic order, or give one to a crystal that really has none.", "A U can give moments to a compound with one d electron that really has none, as it does the metal SrVO₃, and VO₂, whose ions really pair.", "With a U, an order of the d orbitals can distort a crystal far more than it really does."], "caution": "The crystal's structure or ground state is in some doubt; see the notes after the results.", "values": {"sites": {"Mg": {"Vzz_1e21_V_per_m2": -0.46, "asymmetry": 0.56, "isotope": "25Mg", "quadrupole_coupling_size_MHz": 2.2, "highest_NQR_line_MHz": 0.627}, "Zn": {"Vzz_1e21_V_per_m2": -1.2, "asymmetry": 0.73, "Vzz_axis": "along b", "isotope": "67Zn", "quadrupole_coupling_size_MHz": 3.55, "highest_NQR_line_MHz": 0.98}, "Ti1": {"Vzz_1e21_V_per_m2": 1.8, "asymmetry": 0.53, "isotope": "49Ti", "quadrupole_coupling_size_MHz": 10.7, "highest_NQR_line_MHz": 2.24}, "Ti2": {"Vzz_1e21_V_per_m2": 4.61, "asymmetry": 0.31, "isotope": "49Ti", "quadrupole_coupling_size_MHz": 27.5, "highest_NQR_line_MHz": 5.84}, "O1": {"Vzz_1e21_V_per_m2": 3.04, "asymmetry": 0.1, "isotope": "17O", "quadrupole_coupling_size_MHz": 1.88, "highest_NQR_line_MHz": 0.564}, "O2": {"Vzz_1e21_V_per_m2": 3.36, "asymmetry": 0.14, "isotope": "17O", "quadrupole_coupling_size_MHz": 2.08, "highest_NQR_line_MHz": 0.621}, "O3": {"Vzz_1e21_V_per_m2": 3.63, "asymmetry": 0.35, "isotope": "17O", "quadrupole_coupling_size_MHz": 2.25, "highest_NQR_line_MHz": 0.659}}}, "structure": {"cell": {"a": 10.315, "b": 6.004, "c": 5.97, "beta": 124.6}, "sites": [["Mg", "2a", 0, 0, 0], ["Zn", "4i", 0.3775, 0, 0.1325], ["Ti", "2c", 0, 0, 0.5], ["Ti", "4f", 0.25, 0.25, 0.5], ["O", "4i", 0.2374, 0, 0.7284], ["O", "4i", 0.2444, 0, 0.2756], ["O", "8j", 0.0066, 0.2275, 0.2668]], "relaxed_in": "r²SCAN+U (U = 1.4 eV on Ti)", "starting_structure": "a calculated one from the Materials Project"}, "ground_state": {"method": "r²SCAN+U", "program": "dft", "energy_above_hull_meV_per_atom": 32, "magnetic_order": "antiferromagnetic"}, "notes_on_the_results": {"notes": ["The remaining notes are on the crystal's structure and ground state.", "The crystal's relaxation began in space group R-3m with 14 atoms in the primitive cell, and didn't keep that symmetry.", "Learned potentials relaxed some other structures of this formula and put them higher, and DFT didn't calculate them, so one may still be lower.", "The electrons with a U may settle in several states, and this is the lowest that a search found in this cell."]}, "run_times": {"this_property": ["r²SCAN+U single point with electric field gradients (28 atoms, 126 k-points, spin-polarised): 62 s on 16 vCPUs (AMD EPYC)."]}}